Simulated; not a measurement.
{"formula": "Bi2Cu2O2TeS", "space_group": "P4mm", "property": "electronic permittivity and Born charges", "method": {"name": "HSE06 perturbation theory, with the ions held, on the structure from r²SCAN", "program": "dft", "known_error": "In our tests of HSE06 on 19 crystals without moments, the electronic permittivity was typically 2% from the measured one, and at worst 35% too low."}, "notes": ["The structure's stability wasn't tested in HSE06.", "The remaining notes are on the crystal's structure and ground state.", "r²SCAN binds monovalent Cu in oxides too weakly against divalent Cu and the metal, by about 0.1 eV for each Cu atom in our test against measurement. So it makes Cu₂O unstable against CuO and Cu, though the real one is stable.", "The ground state's two gaps alone don't show whether spin–orbit coupling has inverted the bands.", "r²SCAN puts Cu's and Ag's filled d levels too high, so such a compound's gap is typically 0.6 to 1.1 eV too narrow, and can close.", "With spin–orbit coupling a gap in r²SCAN is usually too narrow, unless the bands are inverted, so it needn't be nearer the real one than the gap without."], "caution": "Some of these results are doubtful; see the notes after them.", "values": {"electronic_permittivity": null, "refractive_index": null, "principal_refractive_indices": null, "birefringence": null, "reflectance_below_the_gap": null, "electronic_polarisability_Å3_per_formula_unit": null, "electronic_permittivity_tensor": null, "born_charges_e": null}, "structure": {"cell": {"a": 3.95, "c": 9.153}, "sites": [["Bi", "1a", 0, 0, 0], ["Bi", "1b", 0.5, 0.5, 0.2714], ["Cu", "2c", 0.5, 0, 0.6741], ["O", "2c", 0.5, 0, 0.1291], ["Te", "1a", 0, 0, 0.4708], ["S", "1b", 0.5, 0.5, 0.8112]], "relaxed_in": "r²SCAN", "starting_structure": "a calculated one from the Open Quantum Materials Database"}, "ground_state": {"method": "r²SCAN", "program": "dft", "energy_above_hull_meV_per_atom": 20, "magnetic_order": "none"}, "notes_on_the_results": {"notes": ["The numbers that follow are only as calculated, and are too unsure to count as results. The response to a field didn't converge with the k-points of our usual mesh, and no finer one was run.", "Electronic permittivity ε∞, with the ions held: 11.23 in the plane of a and b and 9.47 along c, with a mean of 10.64. Well below the gap and above the vibrations, the mean gives a refractive index of 3.262, and the birefringence is 0.274, with the lower index for a field along c.", "Born charges in e, as means over directions: Bi1 +5.90, Bi2 +6.23 (principal values +5.41, +6.64 and +6.64), Cu +1.04, O −4.14, Te −2.92 (principal values −3.22, −3.22 and −2.32), S −3.01.", "Where the gap without exact exchange is narrow or closed, as it is here, HSE06's electronic permittivity can be far off.", "Spin–orbit coupling more than halves the gap in r²SCAN, so these values, which leave it out, may be far off."]}, "run_times": {"this_property": ["HSE06 single point (8 atoms, 64 k-points): 9 s on 16 vCPUs (AMD EPYC).", "HSE06 DFPT permittivity and Born charges with their ground state (8 atoms, 64 k-points): 5.0 min on 16 vCPUs (AMD EPYC).", "Together these used 83 vCPU-minutes."]}}